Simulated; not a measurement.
{"formula": "CaFeRh", "space_group": "Imma", "property": "Bader charges", "method": {"name": "r²SCAN, with Bader's analysis of the density", "program": "our DFT code", "known_error": "In our tests on over 100 crystals, our DFT code's and VASP's mean charges of an element differed by 0.01 e in the median, and by about 0.3 e at most, in perchlorates, where our DFT code's match a calculation with all the electrons."}, "notes": ["A Bader charge is not an oxidation state: in a salt it's usually smaller, and in an alloy it also counts how the atoms share the space.", "Our own script averages the atoms' charges, and gives any maximum of the density on a bond between two like atoms of a non-metal or metalloid to those atoms.", "Electrons between the atoms, as in an electride, count as an atom's unless the density has a maximum there.", "The remaining notes are on the crystal's structure and ground state.", "r²SCAN puts the magnetic metals Cr, Fe and Co too low in energy beside many of their compounds, so one that has been made can seem unstable, most of all where that element is among its competing phases.", "r²SCAN can give a metal moments that are too large, or that the real one lacks, and can choose the wrong order."], "caution": "The crystal's structure or ground state is in some doubt; see the notes after the results.", "structure": {"cell": {"a": 5.159, "b": 5.633, "c": 7.218}, "sites": [["Ca", "4e", 0, 0.25, 0.6287], ["Fe", "4c", 0.25, 0.25, 0.25], ["Rh", "4a", 0, 0, 0]], "relaxed_in": "r²SCAN", "starting_structure": "a calculated one from the Alexandria database"}, "values": {"mean_charges_e": {"Ca": 1.28, "Fe": -0.05, "Rh": -1.23}, "mean_basin_volumes_Å3": {"Ca": 12.9, "Fe": 16.3, "Rh": 23.3}}, "ground_state": {"method": "r²SCAN", "program": "our DFT code", "energy_above_hull_meV_per_atom": 87, "magnetic_order": "antiferromagnetic"}, "notes_on_the_results": {"notes": ["The remaining notes are on the crystal's structure and ground state.", "In its magnetic order, a distortion shifts atoms by up to 0.03 Å, which is averaged out in the structure that is given."]}, "run_times": {"this_property": ["Our DFT code, r²SCAN single point with Bader charges (24 atoms, 256 k-points, spin-polarised): 2.4 min on 16 vCPUs (AMD EPYC)."]}}